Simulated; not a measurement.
{"formula": "Gd2.667Y0.333GaO6", "space_group": "Cmc2_1", "property": "random alloy", "of": {"alloy": "(Gd1-xYx)3GaO6", "x": 0.111}, "method": {"name": "r²SCAN on a special quasirandom cell of 60 atoms, at 0 K and without the entropy of mixing; the gap is HSE06's without spin–orbit coupling, from that cell's highest filled level to its lowest empty one", "program": "The DFT code, and icet 4.0 for the arrangement", "known_error": "In our tests on crystals other than halides to which it gave 4 to 6 eV, HSE06 missed 14 measured band gaps by 0.4 eV on average, nearly always too narrow, and 28 edges of absorption by as much, either way."}, "notes": ["The gap is that of one small arrangement, whose outermost levels may lie on a few atoms, so it can differ in a larger cell.", "In our tests two codes' mixing energies differed by up to 1.3 meV per atom, which here would be 0.04 eV in the interaction parameter.", "r²SCAN can choose the wrong magnetic order for an end member, or give one to a crystal that really has none.", "The cell holds only 2 Y atoms, so it is a rough stand-in for a random alloy.", "The distances are means over each shared site's 7 nearest atoms.", "Y could take 2 kinds of site, and which it prefers wasn't sought."], "values": {"band_gap_eV": 5.29, "mixing_energy_meV_per_atom": 0.7, "interaction_parameter_eV_per_shared_site": 0.022, "formation_energy_eV_per_atom": -3.36, "net_spin_moment_μB_per_atom": 0.0, "mean_sizes_of_spin_moments_in_atomic_spheres_μB": {"Gd": 6.84}, "density_g_per_cm3": 7.4, "volume_Å3_per_atom": 13.79, "volume_above_vegards_law_percent": 0.0, "mean_nearest_neighbour_distances_Å": {"Gd–O": 2.39, "Y–O": 2.36}}, "structure": {"cell": {"a": 8.969, "b": 11.242, "c": 5.469}, "sites": [[{"Gd": 0.889, "Y": 0.111}, "4a", 0, 0.103, 0], [{"Gd": 0.889, "Y": 0.111}, "8b", 0.1931, 0.3944, 0.0454], ["Ga", "4a", 0, 0.3072, 0.578], ["O", "4a", 0, 0.2844, 0.2454], ["O", "4a", 0, 0.4595, 0.7151], ["O", "8b", 0.1563, 0.2372, 0.7519], ["O", "8b", 0.1598, 0.0154, 0.274]], "relaxed_in": "r²SCAN", "starting_structure": "one between the relaxed Gd3GaO6 and Y3GaO6, both begun in the structure of Gd3GaO6, which is a measured one from the Crystallography Open Database"}, "ground_state": {"method": "r²SCAN", "program": "dft", "energy_above_hull_meV_per_atom": 1}, "notes_on_the_results": {"notes": ["The cell's spins were started in the antiferromagnetic order that was found for Gd3GaO6. No other start was tried, so a lower state may exist, and a real alloy's spins may be disordered. The mixing energy is taken from each end member's own lowest state, which for Y3GaO6 has no moments.", "The search for the arrangement kept half of the Y atoms on the sites of each direction of spin, as a random alloy has them on average.", "The structure is the supercell's average, in Gd3GaO6's symmetry, and the atoms lie up to 0.04 Å from its sites. A learned potential took the relaxation's first steps, and DFT finished it.", "The formation energy is relative to ferromagnetic hcp Gd, hcp Y (ferromagnetic in r²SCAN, unlike the real metal; the moments lower that metal by about 40 meV per Y atom), α-Ga and O₂ molecules."]}, "run_times": {"this_property": ["r²SCAN single point, 4 runs (20 atoms, spin-polarised): from 27 s (48 k-points, light settings) to 72 s (175 k-points) on 4 vCPUs, summing to 2.8 min.", "r²SCAN single point, 19 runs (spin-polarised): from 11 s (20 atoms, 48 k-points, light settings) to 8.9 min (60 atoms, 60 k-points) on 16 vCPUs, summing to 14 min.", "r²SCAN single point (20 atoms, 175 k-points, spin-polarised): 4 s on one H100 GPU.", "r²SCAN relaxation (20 atoms, 48 k-points, spin-polarised, 5 steps): 53 s on 4 vCPUs (Intel Xeon 6975P-C).", "r²SCAN relaxation (60 atoms, 18 k-points, spin-polarised, 5 steps): 3.5 min on 16 vCPUs (Intel Xeon).", "r²SCAN single point with band energies (20 atoms, 175 k-points, bands at 78 k-points, spin-polarised): 5 s on one H100 GPU.", "r²SCAN single point with band energies, 3 runs (spin-polarised): from 52 s (20 atoms, 175 k-points, bands at 10 k-points) to 12 min (60 atoms, 60 k-points, bands at 29 k-points) on 16 vCPUs, summing to 22 min.", "The learned potential PET-MAD, first guess at the structure, which DFT may not use (20 atoms): 13 s on 4 vCPUs (AMD EPYC).", "r²SCAN single point, 2 runs (20 atoms): 26 s (48 k-points, spin-polarised) and 29 s (180 k-points) on 4 vCPUs (AMD EPYC).", "r²SCAN relaxation (20 atoms, 48 k-points, 5 steps): 11 s on 16 vCPUs (AMD EPYC).", "r²SCAN single point with band energies (20 atoms, 48 k-points, bands at 67 k-points): 12 s on 16 vCPUs (AMD EPYC).", "r²SCAN single point with band energies (20 atoms, 48 k-points, bands at 16 k-points): 17 s on 4 vCPUs (AMD EPYC).", "The learned potential PET-OMat, relaxations of the shaken end members, with the choice of their supercell (60 atoms): 38 s on 4 vCPUs (AMD EPYC).", "icet and the learned potential PET-OMat, search for a special quasirandom structure, and its relaxation to start DFT from, 2 runs (60 atoms): 26 to 37 s each on 4 vCPUs (AMD EPYC).", "HSE06 single point with band energies (60 atoms, 8 k-points, bands at 1 k-point, spin-polarised): 3.0 min on 32 vCPUs (Intel Xeon).", "Together these used 13 vCPU-hours and 8 s of an H100.", "Its runs, timed or not, include those on its pure end members."]}}